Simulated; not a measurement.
{"formula": "PuPtHg", "space_group": "Cmcm", "property": "relaxed structure and formation energy", "method": {"name": "r²SCAN", "program": "dft", "known_error": "On compounds of Pa to Cm in our tests, with or without rVV10, it missed over 50 measured formation enthalpies by 0.07 to 0.08 eV per atom and 147 volumes by 2.2% on average."}, "notes": ["A learned potential took the relaxation's first steps, and DFT finished it. No distortion of lower symmetry was looked for, except any that an order of spins or orbitals brings, so the crystal may be unstable against one.", "The values with spin–orbit coupling rest on a further run, with no atom moved and the spins started along c. All the others leave it out. With Pa to Cm we haven't tested the coupling's effect on the formation energy against measurement, and it can differ much between functionals and between programs.", "The hull is built from a list of measured and predicted phases of these elements, in the same method. Most of those were relaxed by a learned potential and then loosely by DFT, which in a few left the potential's cell as it was.", "In our tests the cohesive energies of 22 transition metals missed by 0.4 eV per atom on average, and a compound carries its elements' errors in proportion.", "In our tests the cohesive energies of Th to Cm missed by up to 1 eV per atom.", "The density takes Pu's mass number as 244.", "The states at the Fermi level are averaged over about 0.1 eV.", "Our list of phases has no other structure of this formula, so none was compared.", "A partly filled 5f shell has several states in r²SCAN, and a calculation can end in one that is up to 0.1 eV per atom above the lowest, with another gap and another ranking of the magnetic orders. In our tests, r²SCAN's volumes for metals with moments on plutonium ran from 6% too small to 10% too large.", "The moments on plutonium are the spins alone, without the orbital moment, which opposes the spin and is usually as large or larger. The real moments on plutonium, and their order, may be quite different, and in many such metals they vanish. With five 5f electrons plutonium's real moment is about 1 μB at most, and with six it is zero, so a larger spin here doesn't mean a larger real moment.", "Plutonium has no stable isotope, so this crystal is radioactive.", "DFT can miss strong correlation in the 5f bands of plutonium, so the real states at the Fermi level may be quite different.", "r²SCAN can give a metal moments that are too large, or that the real one lacks, and can choose the wrong order."], "values": {"formation_energy_eV_per_atom": -0.788, "energy_above_hull_meV_per_atom": 0, "cohesive_energy_eV_per_atom": 3.92, "band_gap_eV": 0.0, "states_at_fermi_level_per_eV_per_atom": 0.64, "unenhanced_sommerfeld_coefficient_mJ_per_K2_per_mol_of_atoms": 1.51, "density_g_per_cm3": 15.35, "volume_Å3_per_atom": 23.07, "magnetic_order": "antiferromagnetic", "kind_of_order_is_decided_in_this_method": true, "net_moment_μB_per_formula_unit": 0.0, "formation_energy_with_spin_orbit_eV_per_atom": -0.778, "band_gap_with_spin_orbit_eV": 0.0, "states_at_fermi_level_with_spin_orbit_per_eV_per_atom": 0.77, "dimensions_of_bonding": 3, "is_polar": false, "nearest_neighbours_Å": {"Pt–Hg": 2.79, "Pu–Pt": 2.92}, "neighbours": {"Pu": "6 Pt (4 at 2.92 and 2 at 3.30 Å) and 5 Hg (1 at 3.31 and 4 at 3.44 Å)", "Pt": "1 Hg at 2.79 Å, 2 Pt at 2.79 Å and 6 Pu (4 at 2.92 and 2 at 3.30 Å)", "Hg": "1 Pt at 2.79 Å, 4 Hg at 3.11 Å and 5 Pu (1 at 3.31 and 4 at 3.44 Å)"}, "shortest_distances_of_other_pairs_Å": {"Pu–Pu": 3.82}, "lowest_mixture_of_other_formulas": [{"formula": "Pu2Pt2Hg", "space_group": "P4/mbm", "share_of_atoms": 0.833, "formation_energy_eV_per_atom": -0.888, "structure_is_from": "Alexandria"}, {"formula": "Hg", "share_of_atoms": 0.167}], "energy_above_that_mixture_meV_per_atom": -48}, "structure": {"cell": {"a": 3.824, "b": 17.569, "c": 4.121}, "sites": [["Pu", "4c", 0, 0.0994, 0.25], ["Pt", "4c", 0, 0.4465, 0.25], ["Hg", "4c", 0, 0.288, 0.25]], "relaxed_in": "r²SCAN", "before_relaxation": {"source": "a calculated one from the Alexandria database", "space_group": "Cmcm", "cell": {"a": 3.756, "b": 17.455, "c": 4.236}, "sites": [["Pu", "4c", 0, 0.0967, 0.25], ["Pt", "4c", 0, 0.4484, 0.25], ["Hg", "4c", 0, 0.2875, 0.25]]}}, "notes_on_the_results": {"notes": ["The formation energy is relative to distorted δ-Pu (not its usual form, antiferromagnetic in r²SCAN, unlike the real metal), fcc Pt and solid Hg.", "The relaxed crystal is itself among the listed phases, one from Alexandria."]}, "run_times": {"relaxation_and_ground_state": ["The learned potential PET-OMat, first guess at the structure, which DFT may not use (6 atoms): 12 s on 4 vCPUs (AMD EPYC).", "r²SCAN single point, 5 runs (6 atoms, spin-polarised): from 40 s (72 k-points) to 3.9 min (320 k-points, light settings) on 4 vCPUs (Intel Xeon), summing to 11 min.", "r²SCAN single point, 9 runs (spin-polarised): from 19 s (12 atoms, 160 k-points, light settings) to 8.1 min (12 atoms, 400 k-points) on 16 vCPUs, summing to 14 min.", "r²SCAN relaxation, 2 runs (spin-polarised): 2.6 min (6 atoms, 320 k-points, 8 steps) and 7.3 min (12 atoms, 147 k-points, 5 steps) on 16 vCPUs (Intel Xeon).", "r²SCAN single point with band energies (12 atoms, 400 k-points, bands at 454 k-points, spin-polarised): 4.2 min on 16 vCPUs (AMD EPYC).", "r²SCAN single point with density of states (12 atoms, 75 k-points, 600-point k-mesh for the density of states, spin-polarised): 3.0 min on 16 vCPUs (Intel Xeon).", "r²SCAN+SOC single point with density of states (12 atoms, 75 k-points, 600-point k-mesh for the density of states): 9.1 min on 16 vCPUs (AMD EPYC).", "Together these used 11 vCPU-hours."]}}